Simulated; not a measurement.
{"formula": "YCo2Al8", "space_group": "Pbam", "property": "electric field gradients and quadrupole couplings", "method": {"name": "r²SCAN", "program": "dft", "known_error": "In our tests on 74 crystals, 83 quadrupole couplings of various elements lay typically 10% from the measured ones, and within 25% four times in five, though small ones can be far off."}, "notes": ["The gradients are for atoms at rest. Vzz is the tensor's principal value of largest size. A coupling is the size of eQVzz/h, for the isotope's tabulated quadrupole moment Q (Stone, IAEA, INDC(NDS)-0833, 2021). A site's number counts its element's sites in the structure's order."], "caution": "Some of these results are doubtful; see the notes after them.", "structure": {"cell": {"a": 12.339, "b": 14.251, "c": 3.935}, "sites": [["Y", "4g", 0.159, 0.1813, 0], ["Co", "4g", 0.0344, 0.5944, 0], ["Co", "4g", 0.1522, 0.9039, 0], ["Al", "2a", 0, 0, 0], ["Al", "2d", 0, 0.5, 0.5], ["Al", "4g", 0.0972, 0.7472, 0], ["Al", "4g", 0.1594, 0.4558, 0], ["Al", "4h", 0.0257, 0.868, 0.5], ["Al", "4h", 0.0467, 0.3201, 0.5], ["Al", "4h", 0.1601, 0.6212, 0.5], ["Al", "4h", 0.1684, 0.0086, 0.5], ["Al", "4h", 0.2362, 0.8269, 0.5]], "relaxed_in": "r²SCAN", "starting_structure": "a calculated one from the Alexandria database"}, "values": {"sites": {"Y": {"Vzz_1e21_V_per_m2": -4.69, "asymmetry": 0.68}, "Co1": {"Vzz_1e21_V_per_m2": -2.39, "asymmetry": 0.66, "isotope": "59Co", "quadrupole_coupling_size_MHz": 24.2, "highest_NQR_line_MHz": 4.96}, "Co2": {"Vzz_1e21_V_per_m2": -3.36, "asymmetry": 0.16, "isotope": "59Co", "quadrupole_coupling_size_MHz": 34.1, "highest_NQR_line_MHz": 7.29}, "Al1": {"Vzz_1e21_V_per_m2": -4.08, "asymmetry": 0.03, "Vzz_axis": "towards a neighbouring Co", "isotope": "27Al", "quadrupole_coupling_size_MHz": 14.5, "highest_NQR_line_MHz": 4.34}, "Al2": {"Vzz_1e21_V_per_m2": 4.08, "asymmetry": 0.52, "Vzz_axis": "at 89° to its shortest bond (to Co)", "isotope": "27Al", "quadrupole_coupling_size_MHz": 14.5, "highest_NQR_line_MHz": 4.14}, "Al3": {"Vzz_1e21_V_per_m2": -4.13, "asymmetry": 0.01, "Vzz_axis": "towards a neighbouring Co", "isotope": "27Al", "quadrupole_coupling_size_MHz": 14.6, "highest_NQR_line_MHz": 4.39}, "Al4": {"Vzz_1e21_V_per_m2": -4.07, "asymmetry": 0.22, "Vzz_axis": "towards a neighbouring Co", "isotope": "27Al", "quadrupole_coupling_size_MHz": 14.4, "highest_NQR_line_MHz": 4.29}, "Al5": {"Vzz_1e21_V_per_m2": 1.13, "asymmetry": 0.13, "Vzz_axis": "at 89° to its shortest bond (to Co)", "isotope": "27Al", "quadrupole_coupling_size_MHz": 3.99, "highest_NQR_line_MHz": 1.19}, "Al6": {"Vzz_1e21_V_per_m2": 1.52, "asymmetry": 0.38, "Vzz_axis": "at 87° to its shortest bond (to Co)", "isotope": "27Al", "quadrupole_coupling_size_MHz": 5.39, "highest_NQR_line_MHz": 1.57}, "Al7": {"Vzz_1e21_V_per_m2": 1.74, "asymmetry": 0.49, "Vzz_axis": "at 86° to its shortest bond (to Co)", "isotope": "27Al", "quadrupole_coupling_size_MHz": 6.18, "highest_NQR_line_MHz": 1.78}, "Al8": {"Vzz_1e21_V_per_m2": 2.36, "asymmetry": 0.08, "Vzz_axis": "at 82° to its shortest bond (to Co)", "isotope": "27Al", "quadrupole_coupling_size_MHz": 8.38, "highest_NQR_line_MHz": 2.51}, "Al9": {"Vzz_1e21_V_per_m2": 2.49, "asymmetry": 0.08, "Vzz_axis": "at 84° to its shortest bond (to Co)", "isotope": "27Al", "quadrupole_coupling_size_MHz": 8.83, "highest_NQR_line_MHz": 2.65}}}, "ground_state": {"method": "r²SCAN", "program": "dft", "energy_above_hull_meV_per_atom": 0, "magnetic_order": "none"}, "notes_on_the_results": {"notes": ["By Löwdin's projections, Al1's p orbital along the axis of Vzz holds 0.84 electrons, and the two across it 0.69 each on average; Al2's p orbital along the axis of Vzz holds 0.64 electrons, and the two across it 0.83 each on average; Al3's p orbital along the axis of Vzz holds 0.84 electrons, and the two across it 0.69 each on average. These counts move charge from anions to cations, so they compare only between sites with like neighbours, and to about 0.03 electron. In our tests an imbalance of under 0.2 electron followed the gradient poorly.", "At Y, Co1 and Co2, a coarser mesh of k-points may change the gradient by up to a quarter, or by 0.04 × 10²¹ V/m² where it is small."]}, "run_times": {"this_property": ["r²SCAN single point with electric field gradients, 2 runs (44 atoms): 31 s (162 k-points) and 43 s (108 k-points) on 16 vCPUs.", "r²SCAN single point (44 atoms, 132 k-points): 53 s on 16 vCPUs (AMD EPYC).", "Together these used 34 vCPU-minutes."]}}